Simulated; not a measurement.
{"material": "amorphous As₁₇Sb₁₃Se₄₄Te₂₆", "nominal_atomic_percent": {"As": 17.0, "Sb": 13.0, "Se": 44.0, "Te": 26.0}, "how_its_cells_were_made": "A learned potential (a NEP) cooled 6 melts of about 100 atoms (starting temperature 1200 K) at 0.7 K/ps, under 0.3 GPa, and another, PET-MAD, annealed them. VASP, in r²SCAN+rVV10 without spin, then relaxed each glass's atoms and volume at 0 K. The melts were cooled under a load, which was chosen to bring six trial glasses near their measured densities. So fast a quench leaves more disorder than a real glass has, and the composition may really crystallise or unmix.", "cell": "Number 3 of 6. One cell's values scatter about the glass's.", "atoms_in_the_cell": {"As": 17, "Sb": 13, "Se": 44, "Te": 26}, "structure": {"method": "A learned potential's quench, last relaxed in r²SCAN+rVV10 by our DFT code.", "cubic_cell_side_angstrom": 14.7, "positions_angstrom": {"As": [[13.99, 1.84, 2.72], [7.94, 0.05, 10.3], [6.1, 1.75, 9.53], [4.23, 9.77, 8.66], [5.64, 7.13, 6.55], [2.45, 11.46, 8.76], [2.9, 3.89, 11.18], [6.01, 13.26, 7.65], [8.13, 6.14, 0.7], [6.36, 1.78, 2.04], [9.61, 1.12, 8.84], [4.96, 2.22, 13.46], [6.44, 5.02, 3.72], [13.1, 2.54, 13.91], [12.98, 14.23, 4.27], [10.81, 4.59, 13.23], [12.9, 4.44, 5.81]], "Sb": [[14.18, 11.92, 6.77], [3.0, 5.34, 4.67], [12.58, 5.36, 1.61], [13.9, 13.8, 13.78], [2.15, 10.39, 12.44], [14.33, 8.0, 4.65], [12.18, 3.8, 9.42], [9.28, 11.5, 12.34], [0.53, 9.54, 1.18], [4.2, 10.65, 2.59], [11.12, 9.01, 14.22], [3.28, 13.78, 0.18], [7.12, 9.67, 0.47]], "Se": [[14.45, 10.17, 13.5], [6.68, 10.09, 3.01], [12.13, 0.65, 0.3], [12.95, 8.78, 2.0], [7.8, 12.59, 9.24], [10.06, 2.73, 10.54], [1.07, 7.21, 6.82], [0.95, 6.11, 3.14], [0.85, 13.6, 1.16], [12.07, 14.34, 6.53], [9.46, 8.12, 1.44], [8.04, 0.01, 1.66], [10.6, 3.82, 0.88], [4.16, 7.75, 4.77], [2.73, 7.73, 12.82], [10.93, 4.0, 7.13], [1.82, 10.78, 6.55], [6.09, 7.31, 0.16], [12.54, 6.19, 13.78], [4.39, 4.41, 2.62], [11.26, 11.57, 10.6], [10.92, 13.84, 3.07], [3.96, 4.42, 13.23], [7.76, 2.99, 3.6], [4.48, 13.27, 2.72], [11.49, 5.98, 10.54], [0.07, 1.34, 12.72], [10.58, 11.61, 14.6], [6.81, 3.12, 0.11], [2.9, 1.56, 11.03], [4.51, 10.55, 0.03], [12.16, 6.56, 4.95], [9.26, 8.93, 12.25], [14.56, 3.57, 0.99], [14.19, 12.18, 4.18], [5.79, 4.76, 6.07], [6.69, 3.31, 11.06], [0.66, 4.67, 11.72], [3.28, 1.64, 0.46], [5.54, 10.98, 7.02], [2.52, 13.48, 12.01], [0.9, 10.15, 10.13], [8.75, 5.83, 13.11], [7.67, 2.06, 7.67]], "Te": [[14.38, 13.92, 9.72], [3.94, 5.44, 9.15], [2.58, 0.13, 4.12], [0.97, 2.52, 4.66], [4.88, 13.05, 11.18], [6.87, 13.78, 14.28], [11.86, 14.04, 10.89], [10.17, 11.49, 3.57], [0.92, 7.06, 10.93], [9.49, 11.88, 6.21], [7.88, 6.23, 9.53], [8.39, 8.73, 8.42], [3.32, 1.42, 8.01], [7.31, 13.44, 5.39], [14.04, 0.97, 7.61], [8.92, 0.3, 12.74], [1.78, 7.02, 0.57], [11.69, 8.1, 8.55], [12.34, 9.78, 6.37], [8.03, 8.01, 5.78], [1.83, 3.69, 7.72], [13.98, 6.38, 8.43], [5.62, 6.9, 10.97], [5.25, 10.19, 11.04], [11.87, 2.95, 3.84], [4.65, 1.33, 5.46]]}}, "density": {"method": "The volume that VASP's r²SCAN+rVV10 gave after the learned potential's quench.", "known_error": "It was about 4% under the measured density in 32 chalcogenide glasses and films.", "g_per_cm3": 5.04}, "thermal_conductivity": {"method": "Calculated by the harmonic theory of Allen and Feldman, in r²SCAN+rVV10 without spin, by our plane-wave PAW DFT code. That relaxed the cell's atoms again at its volume, to 0.003 eV/Å, and found its force constants by perturbation theory, at 300 eV and Γ. They were interpolated to 4×4×4 wavevectors. The long-ranged forces of the Born charges are left out in this cell, where the filled and empty levels at that k-point, which may be a defect's, lie within 0.5 eV, and the levels there are smeared by 0.05 eV. A mode's diffusivity sums its couplings to the others by the heat flux, and we gave that sum's delta function a Gaussian's standard deviation of 0.31 meV, which is four spacings of the lower half of the modes. The modes have Bose–Einstein statistics, and the structure is frozen at every temperature. Anharmonicity, the long free paths of sound waves, any electrons' heat and a film's interfaces are left out.", "known_error": "It usually reads low, and it failed its check on changes. For about 35 chalcogenide glasses and films at room temperature, it gave a median of about 0.75 of the measured value, and 0.6 to 1.15 for eight in ten. Most bulk selenides read about 0.7, as did Ge₂Sb₂Te₅, the best-measured film, while one laboratory's films and two Te-rich glasses mostly read high. It followed the changes among bulk Ge–Ga–Se glasses, but among like tellurides it did worse than assuming none. Other temperatures are unchecked, and many such glasses soften or crystallise below 600 K.", "cautions": ["Some of these results are doubtful; see the notes after them."], "at_300_k_w_per_m_k": 0.14, "along_x_y_and_z_at_300_k_w_per_m_k": [0.133, 0.14, 0.148], "by_temperature_w_per_m_k": {"100 K": 0.131, "150 K": 0.136, "200 K": 0.139, "250 K": 0.14, "300 K": 0.14, "400 K": 0.141, "500 K": 0.141, "600 K": 0.141}, "notes_on_the_results": {"cautions": ["In this cell, some interpolated modes away from Γ are imaginary, and are left out."]}}, "run_times": ["r²SCAN+rVV10 relaxation, perturbation theory and Allen–Feldman sums in our DFT code (100 atoms): 992 s on 16 vCPUs (AMD EPYC)."]}